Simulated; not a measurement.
{"formula": "CeFe4P12", "space_group": "Im-3", "property": "an insulator's optical gap, which is its quasiparticle gap less the exciton's binding", "method": {"name": "G₀W₀ with the Wannier–Mott model, starting from the crystal as relaxed in r²SCAN", "program": "dft", "as_run": ["Optical gap by G₀W₀, with the Wannier–Mott model in place of the Bethe–Salpeter equation, in the DFT code, from r²SCAN's states on its structure from r²SCAN. Spin–orbit coupling, phonons and the ions' screening are left out."], "by_quantity": ["optical gap: G₀W₀ and the Wannier–Mott model, for the lowest exciton, which may be dark or indirect; with the binding by the Wannier–Mott model"], "in_general": "The lowest singlet exciton's binding energy is taken off G₀W₀'s gap from r²SCAN. Spin–orbit coupling, phonons and the ions' screening are left out. The result missed 45 measured optical gaps above 3 eV by 0.4 eV on average, against HSE06's 0.8. It averaged 0.3 eV too low above 5 eV. Those tests extrapolated the basis, where this calculation takes the DFT code's correction for it, and their errors needn't hold where compact d or f levels form a band edge. The DFT code calculates the quasiparticle levels and solves the equation. Our own scripts extrapolate both in k-points, apply the DFT code's correction for the incomplete basis, subtract the binding from the gap, and use the Wannier–Mott formula for an exciton that is too wide.", "caveats": ["No parameter was fitted to measurement, but r²SCAN is G₀W₀'s usual start here because it came nearest to measured gaps in tests, which may have included this crystal."]}, "notes": ["Optical gap by G₀W₀, with the Wannier–Mott model in place of the Bethe–Salpeter equation, in the DFT code, from r²SCAN's states on its structure from r²SCAN. Spin–orbit coupling, phonons and the ions' screening are left out."], "caution": "Some of these results are doubtful; see the notes after them.", "structure": {"cell": {"a": 7.761}, "sites": [["Ce", "2a", 0, 0, 0], ["Fe", "8c", 0.25, 0.25, 0.25], ["P", "24g", 0, 0.151, 0.3513]], "relaxed_in": "r²SCAN", "starting_structure": "a calculated one from the Materials Project"}, "values": {"optical_gap_by_G₀W₀_and_the_Wannier–Mott_model_in_eV": "0.68 (with the binding by the Wannier–Mott model)", "energy_of_the_lowest_direct_exciton_by_G₀W₀_and_the_Wannier–Mott_model_in_eV": 0.7, "excess_of_the_least_direct_gap_over_the_band_gap_by_G₀W₀_before_the_exciton_in_eV": 0.02, "binding_energy_of_the_exciton_that_the_optical_gap_counts_in_eV": "0.02 (by the Wannier–Mott model)", "band_gap_by_G₀W₀_before_the_exciton_in_eV": 0.7, "is_found_to_have_a_dark_or_weak_lowest_exciton_with_no_bright_line_within_0.4_eV_(counted_as_no_if_its_brightness_isn't_calculated)": false}, "notes_on_the_results": {"notes": ["Band gap by G₀W₀: 0.70 eV, indirect, from Γ to N. The least direct gap is 0.72 eV, at Γ. Other k-points, in another valley or along a flat band, lie so near an edge in energy that whether the gap is direct is too close to tell. Taken at face value, the conduction band is about as high at a point near k = (0.75, 0.25, 0.25) as at N. Here k is in the reciprocal axes of the conventional cell.", "The bands' curvature at r²SCAN's least direct gap suggests an exciton with a radius of 16 Å, too wide for the equation's k-meshes, so the equation wasn't tried. The Wannier–Mott model stands in, with r²SCAN's masses and an electronic permittivity of 22.64 by perturbation theory. It gives a binding energy of 0.02 eV. The exciton's brightness isn't calculated.", "Optical gap: 0.68 eV, with a numerical error of about 0.25 eV. That error's share from the basis isn't measured for this crystal, but is taken as 40% of G₀W₀'s correction for it, and at least 0.25 eV. The binding energy is taken off the band gap, which lies a little under the least direct one.", "A quasiparticle at the edge has a weight of only 0.54, so one step of GW is unreliable.", "The compact d and f levels of Ce and Fe converge very slowly with the basis in GW, so where they form a band edge, the gap rests on the DFT code's correction for that basis, and may be off by a few tenths of an eV. If the gap lies between d levels of Fe, it is among the least sure in GW, and two starts can differ by over 0.5 eV. An empty f level of Ce may form the conduction bottom."], "on_the_method": {"caveats": ["The bands' curvature at r²SCAN's least direct gap suggests an exciton with a radius of 16 Å, too wide for the equation's k-meshes, so the equation wasn't tried. The Wannier–Mott model stands in, with r²SCAN's masses and an electronic permittivity of 22.64 by perturbation theory. It gives a binding energy of 0.02 eV.", "The compact d and f levels of Ce and Fe converge very slowly with the basis in GW, so where they form a band edge, the gap rests on the DFT code's correction for that basis, and may be off by a few tenths of an eV.", "An empty f level of Ce may form the conduction bottom."], "uncertainty_of_the_calculation": {"optical gap": "0.25 eV"}}}, "run_times": {"this_calculation": ["G₀W₀@r²SCAN quasiparticle energies with their ground state (17 atoms, 32 k-points, 599 bands, 100 eV screening cutoff): 2.0 min on 4 vCPUs (Intel Xeon).", "G₀W₀@r²SCAN quasiparticle energies with their ground state (17 atoms, 4×4×4 k-mesh, 599 bands, 100 eV screening cutoff): 24 s on 16 vCPUs (AMD EPYC).", "G₀W₀@r²SCAN quasiparticle energies without the basis correction, with their ground state (17 atoms, 4×4×4 k-mesh, 599 bands, 100 eV screening cutoff): 36 s on 16 vCPUs (Intel Xeon).", "G₀W₀@r²SCAN quasiparticle energies with the basis correction, with their ground state (17 atoms, 4×4×4 k-mesh, 402 bands, 100 eV screening cutoff): 34 s on 16 vCPUs (Intel Xeon).", "r²SCAN single point with band energies (17 atoms, 6×6×6 k-mesh, bands at 53 k-points): 6 s on 16 vCPUs (AMD EPYC).", "r²SCAN DFPT permittivity and Born charges with their ground state (17 atoms, 7×7×7 k-mesh, 8×8×8 k-mesh for the field's response in a reduced basis): 93 s on 16 vCPUs (AMD EPYC).", "Together these used 60 vCPU-minutes."]}}